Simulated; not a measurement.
{"material": "amorphous SiO₂/largely crystalline HfO₂ with an oxide layer of 50% Ac and 50% Zr", "family": "dipole layers between amorphous silica and largely crystalline hafnia", "design": {"dopant": "Zr", "codopant": "Ac", "share": 50}, "added_cations_1e14_per_cm2": {"Ac": 3.63, "Zr": 3.63}, "method": "Learned potentials made this structure. NEP89 quenched the two films, and PET-MAD relaxed them, and then, with every mass set to 25 u, melted the middle of the stack at 5000 K, held it at 3200 K for 4.5 ps, cooled it to 1400 K in 9 ps and then to 100 K, and relaxed it. r²SCAN at 500 eV (PAW, Γ point, dipole correction) then relaxed it for up to 12 steps, towards 0.12 eV/Å. Atoms tagged 0 stayed where the potentials put them, and those tagged 2 moved as one body. The undoped stacks' and crystalline oxides' values were calculated beforehand in the DFT code, with the same PAW files. A threshold shift is the vacuum step of a blank, which is the same stack with a layer of HfO₂, less this stack's.", "check_against_measurements": "This method missed its check: for six elements, differences between mean shifts were 0.32 V off, where 0.25 was allowed and predicting no change gives 0.44. That supports a large change's direction, and not its size. The other quantities are unchecked. No measured shift was compared for Ac. No measured shift was compared for Zr.", "limits": "There is no silicon channel, gate metal or fixed charge, and the layer was put at the interface by hand. The potentials have no explicit long-range electrostatics. PET-MAD's energies favour large dipoles more than r²SCAN's do, so it probably exaggerates differences between layers. The slab's free faces can set its gap. The melt's height is fixed by an assumed volume for each oxide, which the added thickness mostly repeats.", "note": "This is one small glass. Its step scatters from glass to glass by 0.6 to 1.2 V, depending on the layer, so only the mean of many is a prediction. A state's shares are as the DFT code divides it among the atoms, and another division would give other shares.", "zero_of_the_shifts": "The blank only adds HfO₂ to HfO₂, which should shift nothing, yet its vacuum step lies 0.26 ± 0.05 V from that of the stack with no layer, for an unknown cause. So the zero of these shifts is unsure by about that much, and those from the blank were mostly more negative than the measured ones.", "threshold_shift_of_all_cells_V": {"mean": -0.488, "standard_error": 0.071, "cells": 126, "mean_from_the_stack_with_no_layer": -0.225}, "r2SCAN": {"vacuum_step_hafnia_less_silica_eV": -1.063, "slab_gap_eV": 4.012, "highest_filled_state_shares": {"O": 0.95, "Si": 0.01, "Hf": 0.01, "Zr": 0.01, "Ac": 0.01}, "lowest_empty_state_shares": {"O": 0.41, "Si": 0.0, "Hf": 0.59, "Zr": 0.01, "Ac": 0.0}, "threshold_shift_V": 0.295, "largest_force_left_eV_per_angstrom": 0.09, "dopants": {"Ac": {"effective_coordination_number": 5.18, "oxygen_bond_angstrom": 2.53, "share_of_its_oxygens_on_Si": 0.42, "share_of_its_oxygens_on_Hf": 0.58}, "Zr": {"effective_coordination_number": 5.56, "oxygen_bond_angstrom": 2.084, "share_of_its_oxygens_on_Si": 0.33, "share_of_its_oxygens_on_Hf": 0.62}}, "Si_O_Si_bridges": 41, "oxygens_on_one_Si": 14, "O_O_bonds": 0}, "structure_from_the_learned_potentials": {"cell_angstrom": [10.5, 10.5, 30.0], "elements": "O Si Si O O Si Si O O Si O O O O O O Si Si O O O O O Si O O O O O Si O O Si Si Si O O O O O Si O Si O O Si O Si O O O O O O Si Si Si O Si O Si O O O O O Si Si Si O O O O O Hf O O O O O Hf O Hf O Hf O O O O Hf O O O O O Hf O Hf Hf O Hf O O Hf Hf O O O O Hf O O Hf O O Hf Hf O Hf Hf O Hf Hf O O O Hf O O O O Hf O Hf O O Hf Hf O O O O O O Zr O Zr O O Ac O O O Ac O Ac O O Zr O O Ac Zr O O O", "tags": "1000100101101101111100110000111110100111001011001001100111001011001001112222122121212212112222211222212112121122122112121111112121122112221111111111111111111111111111", "positions_angstrom": [[0.974, 2.841, 11.029], [0.858, 0.258, 6.778], [0.683, 7.931, 6.43], [0.767, 7.976, 8.061], [0.497, 10.159, 18.878], [5.648, 7.048, 6.685], [1.409, 3.101, 6.843], [2.855, 8.288, 16.304], [6.904, 7.275, 5.633], [4.919, 2.168, 10.743], [0.552, 8.616, 12.781], [8.52, 2.298, 8.306], [8.298, 2.835, 13.408], [4.447, 0.642, 11.124], [2.857, 6.079, 8.15], [0.581, 9.641, 15.234], [2.059, 7.144, 17.161], [7.549, 9.499, 13.341], [9.2, 7.265, 11.507], [10.271, 9.43, 10.263], [10.346, 3.455, 6.585], [1.143, 9.414, 5.896], [4.956, 6.229, 13.061], [9.85, 8.766, 11.702], [4.306, 6.373, 6.029], [8.108, 4.556, 7.084], [7.948, 8.412, 7.717], [8.141, 2.042, 5.833], [6.364, 10.16, 12.425], [7.455, 2.493, 9.486], [7.979, 4.894, 11.88], [2.024, 8.062, 9.979], [5.027, 6.94, 11.608], [8.178, 8.204, 6.097], [5.432, 9.835, 11.139], [1.36, 10.481, 8.301], [1.685, 6.778, 5.902], [3.596, 3.016, 10.313], [6.236, 9.498, 9.729], [2.758, 9.821, 13.744], [8.206, 0.493, 6.386], [6.148, 6.028, 7.833], [7.481, 3.317, 12.101], [6.993, 0.261, 7.481], [1.777, 5.735, 16.461], [1.169, 9.854, 13.74], [1.627, 2.932, 8.43], [8.802, 3.104, 6.909], [8.833, 9.826, 12.381], [5.395, 8.51, 7.414], [6.852, 3.969, 9.335], [8.26, 2.447, 10.912], [3.995, 6.345, 10.531], [9.749, 0.4, 6.9], [2.838, 5.842, 6.556], [2.007, 3.485, 9.969], [8.023, 6.261, 10.965], [6.535, 6.867, 11.012], [6.639, 9.308, 8.15], [1.596, 1.596, 6.21], [5.376, 5.593, 14.538], [2.412, 4.269, 6.27], [4.643, 8.524, 11.683], [6.036, 1.723, 9.603], [9.667, 7.594, 5.907], [8.064, 9.692, 5.391], [2.598, 6.507, 9.704], [0.899, 9.18, 9.151], [7.376, 5.182, 8.401], [8.375, 5.992, 9.398], [5.872, 2.981, 11.885], [1.802, 5.12, 10.159], [4.548, 6.519, 22.797], [4.218, 8.268, 24.608], [3.069, 10.019, 24.182], [7.027, 4.769, 24.562], [5.971, 4.748, 20.895], [9.471, 8.272, 24.605], [7.069, 10.022, 22.602], [5.193, 6.838, 15.605], [0.406, 1.269, 23.076], [3.151, 8.319, 20.784], [5.662, 4.768, 23.084], [3.125, 9.86, 18.684], [3.072, 3.019, 24.18], [1.774, 4.774, 24.558], [2.924, 6.989, 18.575], [7.075, 6.513, 22.6], [8.248, 6.666, 18.644], [7.328, 9.872, 20.477], [4.545, 3.019, 22.789], [4.544, 10.022, 22.798], [9.797, 6.523, 22.792], [1.773, 1.269, 24.548], [9.47, 4.774, 24.609], [1.94, 6.461, 20.446], [3.082, 1.46, 20.095], [8.325, 6.519, 24.185], [5.66, 1.271, 23.087], [9.468, 1.265, 24.604], [8.324, 3.02, 24.19], [0.655, 8.337, 20.803], [1.82, 3.023, 22.596], [1.797, 3.073, 20.47], [6.549, 6.796, 17.183], [7.076, 3.02, 22.604], [0.505, 3.298, 18.881], [9.796, 3.023, 22.8], [8.396, 9.705, 18.694], [9.99, 1.478, 18.411], [9.79, 10.019, 22.787], [7.029, 8.269, 24.554], [9.544, 4.84, 18.611], [1.82, 10.016, 22.595], [1.824, 6.519, 22.596], [7.427, 3.071, 20.449], [7.211, 6.499, 20.484], [4.214, 1.274, 24.608], [4.546, 8.428, 19.353], [3.072, 6.518, 24.183], [5.73, 2.614, 19.479], [4.396, 1.144, 18.33], [4.862, 4.403, 19.044], [6.185, 4.744, 17.503], [0.8, 4.781, 21.085], [3.14, 4.729, 20.138], [0.411, 4.773, 23.081], [5.574, 6.572, 19.083], [1.777, 8.271, 24.552], [0.932, 1.491, 17.054], [5.756, 8.676, 17.5], [8.324, 10.018, 24.184], [7.026, 1.273, 24.563], [1.961, 10.152, 20.425], [8.492, 4.832, 20.428], [4.217, 4.765, 24.603], [0.41, 8.273, 23.077], [5.658, 8.27, 23.084], [0.65, 1.32, 20.919], [3.77, 3.098, 17.892], [0.695, 3.61, 14.034], [8.057, 1.207, 20.681], [8.472, 2.988, 18.627], [5.938, 8.218, 20.951], [10.42, 2.517, 12.711], [3.432, 0.564, 16.492], [7.486, 10.029, 16.833], [0.692, 8.067, 17.439], [7.286, 10.242, 14.772], [2.368, 3.511, 15.858], [6.99, 5.264, 14.749], [0.605, 0.775, 13.171], [5.532, 10.317, 19.627], [4.558, 9.279, 14.999], [8.478, 8.161, 20.741], [7.364, 3.101, 16.115], [9.141, 4.862, 16.647], [0.333, 6.315, 19.182], [9.888, 8.206, 19.166], [8.014, 7.952, 16.339], [4.497, 4.297, 14.911], [9.105, 6.566, 14.777], [1.648, 10.057, 16.921], [6.062, 0.969, 17.068], [8.812, 1.071, 16.832], [7.514, 7.93, 13.608]]}, "structure_after_r2SCAN": {"cell_angstrom": [10.5, 10.5, 30.0], "elements": "O Si Si O O Si Si O O Si O O O O O O Si Si O O O O O Si O O O O O Si O O Si Si Si O O O O O Si O Si O O Si O Si O O O O O O Si Si Si O Si O Si O O O O O Si Si Si O O O O O Hf O O O O O Hf O Hf O Hf O O O O Hf O O O O O Hf O Hf Hf O Hf O O Hf Hf O O O O Hf O O Hf O O Hf Hf O Hf Hf O Hf Hf O O O Hf O O O O Hf O Hf O O Hf Hf O O O O O O Zr O Zr O O Ac O O O Ac O Ac O O Zr O O Ac Zr O O O", "tags": "1000100101101101111100110000111110100111001011001001100111001011001001112222122121212212112222211222212112121122122112121111112121122112221111111111111111111111111111", "positions_angstrom": [[0.878, 2.901, 10.953], [0.858, 0.258, 6.778], [0.683, 7.931, 6.43], [0.767, 7.976, 8.061], [0.353, 10.253, 18.627], [5.648, 7.048, 6.685], [1.409, 3.101, 6.843], [2.717, 8.406, 16.08], [6.904, 7.275, 5.633], [4.838, 2.183, 10.648], [0.446, 8.631, 12.691], [8.52, 2.298, 8.306], [8.11, 2.864, 13.38], [4.344, 0.655, 10.974], [2.857, 6.079, 8.15], [0.476, 9.802, 15.03], [1.902, 7.248, 16.898], [7.463, 9.574, 13.212], [9.134, 7.266, 11.479], [10.2, 9.415, 10.178], [10.346, 3.455, 6.585], [1.143, 9.414, 5.896], [4.917, 6.229, 12.936], [9.751, 8.784, 11.62], [4.306, 6.373, 6.029], [8.108, 4.556, 7.084], [7.948, 8.412, 7.717], [8.141, 2.042, 5.833], [6.263, 10.276, 12.336], [7.42, 2.482, 9.46], [7.892, 4.904, 11.826], [2.011, 8.094, 9.973], [5.0, 6.967, 11.516], [8.178, 8.204, 6.097], [5.358, 9.876, 11.065], [1.36, 10.481, 8.301], [1.685, 6.778, 5.902], [3.532, 3.066, 10.264], [6.233, 9.52, 9.708], [2.67, 9.893, 13.486], [8.206, 0.493, 6.386], [6.148, 6.028, 7.833], [7.352, 3.346, 12.055], [6.993, 0.261, 7.481], [1.583, 5.874, 16.146], [1.09, 9.93, 13.545], [1.627, 2.932, 8.43], [8.802, 3.104, 6.909], [8.724, 9.872, 12.215], [5.395, 8.51, 7.414], [6.852, 3.969, 9.335], [8.186, 2.443, 10.908], [3.961, 6.357, 10.466], [9.749, 0.4, 6.9], [2.838, 5.842, 6.556], [1.951, 3.534, 9.947], [7.969, 6.272, 10.923], [6.488, 6.879, 10.876], [6.639, 9.308, 8.15], [1.596, 1.596, 6.21], [5.302, 5.636, 14.429], [2.412, 4.269, 6.27], [4.61, 8.546, 11.608], [5.981, 1.748, 9.522], [9.667, 7.594, 5.907], [8.064, 9.692, 5.391], [2.556, 6.53, 9.686], [0.899, 9.18, 9.151], [7.376, 5.182, 8.401], [8.389, 5.986, 9.374], [5.763, 2.996, 11.795], [1.732, 5.166, 10.131], [4.328, 6.625, 22.533], [3.998, 8.375, 24.344], [2.85, 10.125, 23.918], [6.807, 4.875, 24.297], [5.765, 4.849, 20.653], [9.251, 8.378, 24.341], [6.85, 10.129, 22.338], [5.003, 6.877, 15.465], [0.186, 1.375, 22.811], [2.963, 8.418, 20.519], [5.443, 4.874, 22.819], [2.974, 9.975, 18.443], [2.853, 3.125, 23.915], [1.555, 4.881, 24.294], [2.758, 7.06, 18.315], [6.856, 6.619, 22.336], [8.095, 6.761, 18.441], [7.142, 9.972, 20.237], [4.326, 3.125, 22.525], [4.324, 10.128, 22.533], [9.577, 6.629, 22.528], [1.554, 1.375, 24.284], [9.25, 4.881, 24.344], [1.759, 6.564, 20.186], [2.903, 1.543, 19.896], [8.106, 6.626, 23.921], [5.441, 1.378, 22.822], [9.248, 1.371, 24.339], [8.104, 3.126, 23.926], [0.453, 8.442, 20.558], [1.6, 3.129, 22.331], [1.642, 3.19, 20.202], [6.445, 6.87, 16.955], [6.856, 3.126, 22.34], [0.398, 3.427, 18.606], [9.576, 3.129, 22.536], [8.265, 9.84, 18.511], [9.885, 1.586, 18.195], [9.57, 10.126, 22.523], [6.809, 8.375, 24.29], [9.391, 4.925, 18.45], [1.6, 10.122, 22.33], [1.605, 6.625, 22.331], [7.237, 3.164, 20.207], [7.025, 6.605, 20.236], [3.995, 1.38, 24.343], [4.375, 8.52, 19.084], [2.852, 6.624, 23.919], [5.545, 2.709, 19.247], [4.254, 1.252, 18.086], [4.691, 4.52, 18.818], [6.085, 4.83, 17.368], [0.585, 4.875, 20.815], [2.959, 4.848, 19.932], [0.191, 4.88, 22.816], [5.393, 6.677, 18.84], [1.557, 8.377, 24.288], [0.817, 1.606, 16.834], [5.652, 8.756, 17.276], [8.104, 10.125, 23.92], [6.807, 1.38, 24.298], [1.789, 10.256, 20.168], [8.286, 4.942, 20.237], [3.997, 4.871, 24.338], [0.19, 8.379, 22.813], [5.439, 8.377, 22.819], [0.441, 1.442, 20.636], [3.576, 3.204, 17.717], [0.458, 3.662, 13.861], [7.818, 1.306, 20.513], [8.358, 3.061, 18.47], [5.737, 8.324, 20.7], [10.231, 2.535, 12.554], [3.287, 0.706, 16.254], [7.373, 10.109, 16.645], [0.549, 8.178, 17.204], [7.264, 10.366, 14.611], [2.221, 3.551, 15.652], [6.924, 5.434, 14.693], [0.495, 0.802, 12.903], [5.358, 10.413, 19.382], [4.469, 9.354, 14.798], [8.285, 8.256, 20.514], [7.207, 3.159, 15.935], [9.006, 4.962, 16.506], [0.173, 6.431, 18.93], [9.704, 8.299, 18.917], [7.942, 8.056, 16.188], [4.508, 4.277, 14.759], [9.125, 6.628, 14.664], [1.528, 10.172, 16.713], [5.91, 1.045, 16.845], [8.688, 1.165, 16.655], [7.38, 8.011, 13.465]]}, "run_times": ["melt and quench of 2 cells with the learned potential PET-MAD, 64 runs (166 atoms): 3,029 to 5,940 s each on 4 vCPUs (AMD EPYC, Intel Xeon).", "r²SCAN relaxation, 128 runs (166 atoms): 300 to 3,095 s each on 16 vCPUs (AMD EPYC, Intel Xeon).", "HSE06 single point, 4 runs (166 atoms): 790 to 1,558 s each on 16 vCPUs (AMD EPYC, Intel Xeon)."]}